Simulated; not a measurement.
{"formula": "Sr2ZnS3", "space_group": "Pnma", "property": "electronic permittivity and Born charges", "method": {"name": "HSE06 perturbation theory, with the ions held, on the structure from r²SCAN", "program": "dft", "known_error": "In our tests of HSE06 on 19 crystals without moments, the electronic permittivity was typically 2% from the measured one, and at worst 35% too low."}, "notes": ["Those differ slightly, which adds to the error of any difference between the runs, and can by itself fail a check.", "The indices and the reflectance, at normal incidence, hold well below the gap and above the vibrations, and the polarisability is by Clausius and Mossotti's relation. A single permittivity is a mean over directions, and the single index and the reflectance follow from the mean electronic permittivity. The principal indices are listed lowest first, and the birefringence is their spread.", "Tensors have x along a and y in the plane of a and b, and a Born tensor is that of the atom at its site's listed position, with a row for each direction of the field. An element's sites are numbered in the structure's order.", "The structure's stability wasn't tested in HSE06.", "The remaining notes are on the crystal's structure and ground state.", "The gap in r²SCAN is typically 20 to 30% too narrow, by our tests."], "caution": "Some of these results are doubtful; see the notes after them.", "structure": {"cell": {"a": 8.481, "b": 4.072, "c": 16.438}, "sites": [["Sr", "4c", 0.0804, 0.25, 0.2149], ["Sr", "4c", 0.2424, 0.25, 0.9579], ["Zn", "4c", 0.128, 0.25, 0.6338], ["S", "4c", 0.0061, 0.25, 0.4006], ["S", "4c", 0.1812, 0.25, 0.7737], ["S", "4c", 0.3737, 0.25, 0.5719]], "relaxed_in": "r²SCAN", "starting_structure": "a calculated one from the Materials Project"}, "values": {"electronic_permittivity": 4.72, "refractive_index": 2.17, "principal_refractive_indices": [2.161, 2.165, 2.193], "birefringence": 0.031, "reflectance_below_the_gap": 0.137, "electronic_polarisability_Å3_per_formula_unit": 18.8, "electronic_permittivity_tensor": [[4.67, 0, 0], [0, 4.81, 0], [0, 0, 4.69]], "born_charges_e": [{"site": "Sr1", "mean": 2.41, "tensor": [[2.43, 0, -0.36], [0, 2.63, 0], [-0.46, 0, 2.16]]}, {"site": "Sr2", "mean": 2.6, "tensor": [[2.69, 0, -0.04], [0, 2.23, 0], [-0.07, 0, 2.87]]}, {"site": "Zn", "mean": 1.87, "tensor": [[1.65, 0, -0.03], [0, 2.21, 0], [-0.06, 0, 1.75]]}, {"site": "S1", "mean": -2.32, "tensor": [[-2.1, 0, -0.17], [0, -2.95, 0], [-0.13, 0, -1.92]]}, {"site": "S2", "mean": -2.28, "tensor": [[-2.2, 0, 0.02], [0, -2.09, 0], [-0.06, 0, -2.56]]}, {"site": "S3", "mean": -2.27, "tensor": [[-2.47, 0, 0.09], [0, -2.04, 0], [0.1, 0, -2.3]]}]}, "ground_state": {"method": "r²SCAN", "program": "dft", "energy_above_hull_meV_per_atom": 36, "magnetic_order": "none"}, "notes_on_the_results": {"notes": ["The field's k-mesh was a little too coarse. So HSE06's response is corrected by two thirds of the change that r²SCAN shows from that mesh to a converged one, since HSE06's electronic permittivity changed by about that share in our tests. Uncorrected, the mean electronic permittivity is 4.68."]}, "run_times": {"this_property": ["HSE06 single point (24 atoms, 12 k-points): 28 s on 16 vCPUs (AMD EPYC).", "HSE06 DFPT permittivity and Born charges with their ground state (24 atoms, 12 k-points): 28 min on 32 vCPUs (AMD EPYC).", "r²SCAN DFPT permittivity and Born charges with their ground state (24 atoms, 12 k-points): 87 s on 16 vCPUs (AMD EPYC).", "r²SCAN DFPT permittivity and Born charges with their ground state (24 atoms, 30 k-points, further k-points of its own for the field's response): 67 s on 16 vCPUs (AMD EPYC).", "Together these used 16 vCPU-hours."]}}